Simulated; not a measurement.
{"formula": "FeIr5", "space_group": "Cmmm", "property": "altermagnetism and spin splitting", "method": {"name": "r²SCAN", "program": "dft", "known_error": "Its classing of a given order agreed with a second analysis for all 137 antiferromagnets in our tests, so it is as sure as the calculated order and structure."}, "notes": ["In the calculated order, spins are opposed in half of the Fe–Fe pairs at 3.81 Å and in all at 5.39 Å. The real crystal's pattern can be another.", "The values leave out spin–orbit coupling.", "The remaining notes are on the crystal's structure and ground state.", "r²SCAN puts the magnetic metals Cr, Fe and Co too low in energy beside many of their compounds, so one that has been made can seem unstable, most of all where that element is among its competing phases.", "r²SCAN can give a metal moments that are too large, or that the real one lacks, and can choose the wrong order."], "structure": {"cell": {"a": 3.819, "b": 11.482, "c": 3.809}, "sites": [["Fe", "2a", 0, 0, 0], ["Ir", "2c", 0.5, 0, 0.5], ["Ir", "4i", 0, 0.3333, 0], ["Ir", "4j", 0, 0.1655, 0.5]], "relaxed_in": "r²SCAN", "starting_structure": "a calculated one from the Alexandria database"}, "values": {"is_altermagnet": false, "largest_spin_moment_within_a_sphere_μB": 3.19}, "ground_state": {"method": "r²SCAN", "program": "dft", "energy_above_hull_meV_per_atom": 22, "magnetic_order": "antiferromagnetic"}, "notes_on_the_results": {"notes": ["It isn't an altermagnet, since a translation takes one spin's atoms to the other's, which makes the two spins' bands the same at every k-point. None of the orders that were searched is one."]}}